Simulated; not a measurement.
{"formula": "Sn3S4", "space_group": "R-3m", "property": "Seebeck coefficient against doping and temperature", "of": {"carriers": "holes"}, "method": {"name": "Boltzmann equation at a constant relaxation time, on HSE06's bands with spin–orbit coupling, as our own script fitted them to its levels and r²SCAN's", "program": "The DFT code and BoltzTraP2 26.3.1", "known_error": "In our tests on five undoped semimetals at 300 K, it had the wrong sign in two, and missed the measured coefficients by 8 to 79 μV/K, while it gave another, Fe₂VAl, a false gap of about 1 eV. In later tests with the DFT code on ScAs and WSi₂, whose bands overlap by over 1 eV, it had the right signs, and missed their small coefficients by up to 7 μV/K. Our only test on a doped crystal whose bands overlap by over 0.1 eV in r²SCAN was Cu₃SbSe₄, which is really a semiconductor, and there it missed measured coefficients by up to 370 μV/K."}, "notes": ["Each mass is that of one parabolic band with as many holes and the same conductivity or Seebeck coefficient. Those are of the holes alone, and count the undoped crystal's own among them.", "The values without an axis are for grains of all orientations side by side.", "While one sign of carrier conducts, the coefficient depends on how the relaxation time changes with energy, and not on its length. The second set of values has scattering in proportion to the density of states, which in doped crystals missed measurements by more, nearly always falling short, and sometimes had the wrong sign. Among undoped semimetals it had the measured sign in CoSi, NbP, NbAs, TaAs and ScAs, but on r²SCAN's bands not in Fe₂VAl.", "Doping only moves the Fermi level in the static crystal's bands, which is crude at 10²¹ per cm³. Phonon drag and polarons are left out, and whether the crystal can be so doped or so heated isn't calculated."], "caution": "Some of these results are doubtful; see the notes after them.", "values": {"net_doping_per_cm3": [1e+18, 1e+19, 1e+20, 1e+21], "seebeck_coefficient_microvolt_per_K": {"300 K": [10, 10, 12, 9], "600 K": [8, 8, 9, 11], "900 K": [7, 7, 8, 16]}, "seebeck_coefficient_with_scattering_by_density_of_states_microvolt_per_K": {"300 K": [-11, -11, -9, 11], "600 K": [0, 0, 0, 9], "900 K": [10, 10, 10, 10]}, "seebeck_coefficient_by_axis_microvolt_per_K": {"a": {"300 K": [10, 11, 13, 11], "600 K": [7, 7, 9, 12], "900 K": [6, 6, 8, 15]}, "c": {"300 K": [10, 10, 9, 1], "600 K": [11, 11, 11, 7], "900 K": [12, 12, 13, 19]}}, "conductivity_over_relaxation_time_1e18_per_ohm_m_s": {"300 K": [110, 110, 110, 130], "600 K": [120, 120, 120, 130], "900 K": [120, 120, 120, 130]}, "conductivity_over_relaxation_time_by_axis_1e18_per_ohm_m_s": {"a": {"300 K": [140, 140, 140, 170], "600 K": [150, 150, 150, 170], "900 K": [160, 160, 160, 170]}, "c": {"300 K": [50, 50, 50, 54], "600 K": [49, 49, 49, 52], "900 K": [50, 50, 50, 53]}}, "undoped_seebeck_coefficient_microvolt_per_K": {"300 K": 10, "600 K": 8, "900 K": 7}, "undoped_seebeck_coefficient_with_scattering_by_density_of_states_microvolt_per_K": {"300 K": -11, "600 K": 0, "900 K": 10}, "undoped_seebeck_coefficient_by_axis_microvolt_per_K": {"a": {"300 K": 10, "600 K": 7, "900 K": 6}, "c": {"300 K": 10, "600 K": 11, "900 K": 12}}, "undoped_conductivity_over_relaxation_time_1e18_per_ohm_m_s": {"300 K": 110, "600 K": 120, "900 K": 120}, "undoped_conductivity_over_relaxation_time_by_axis_1e18_per_ohm_m_s": {"a": {"300 K": 140, "600 K": 150, "900 K": 160}, "c": {"300 K": 50, "600 K": 49, "900 K": 50}}, "undoped_carriers_of_each_sign_per_cm3": {"300 K": 8.3e+20, "600 K": 9.3e+20, "900 K": 1.1e+21}, "fermi_level_below_the_valence_band_top_eV": {"300 K": [0.44, 0.44, 0.45, 0.53], "600 K": [0.44, 0.44, 0.44, 0.53], "900 K": [0.44, 0.44, 0.44, 0.52]}, "conductivity_mass_in_electron_masses": {"300 K": [0.37, 0.37, 0.37, 0.46], "600 K": [0.4, 0.4, 0.41, 0.51], "900 K": [0.45, 0.46, 0.46, 0.55]}, "seebeck_mass_in_electron_masses": {"300 K": [1.2, 1.2, 1.3, 0.84], "600 K": [0.94, 0.94, 0.95, 0.82], "900 K": [0.89, 0.89, 0.89, 0.93]}, "highest_power_factor_over_relaxation_time_1e10_W_per_m_K2_s": {"300 K": 2.9, "600 K": 1.9, "900 K": 3.2}, "doping_at_that_power_factor_per_cm3": {"300 K": 4e+20, "600 K": 7e+20, "900 K": 1e+21}, "seebeck_coefficient_at_that_power_factor_microvolt_per_K": {"300 K": 16, "600 K": 12, "900 K": 16}, "overlap_of_these_bands_eV": 0.93}, "structure": {"cell": {"a": 3.913, "c": 37.184}, "sites": [["Sn", "3a", 0, 0, 0], ["Sn", "6c", 0, 0, 0.2407], ["S", "6c", 0, 0, 0.1283], ["S", "6c", 0, 0, 0.3748]], "relaxed_in": "r²SCAN+rVV10", "starting_structure": "a calculated one from the Alexandria database"}, "ground_state": {"method": "r²SCAN+rVV10", "program": "dft", "energy_above_hull_meV_per_atom": 97, "magnetic_order": "none"}, "notes_on_the_results": {"notes": ["The bands are r²SCAN's, corrected by a fit to HSE06's own levels at 56 k-points. Near the edges the fit misses a point that is left out of it by about 12 meV, on average.", "The bands have an overlap of 0.93 eV, against an overlap of 0.84 eV in r²SCAN with spin–orbit coupling. A narrow gap or an overlap can change much with the method, and these results with it.", "Within 0.3 eV of their top, the valence bands have maxima at a point near k = (0.04, 0.04, 0) (6 valleys). Here k is in the reciprocal axes of the conventional cell. Valleys with a barrier of under 15 meV between them count as one.", "BoltzTraP2 interpolated the bands from 727 k-points that symmetry leaves distinct, and misses further points in and around the overlap by about 4 meV.", "If the real crystal has a gap, even HSE06 may leave it too narrow or closed, since the structure was relaxed without one, which can move the bonds that set it.", "The undoped crystal's own electrons and holes change the coefficient by 10 μV/K or more up to 10²¹ per cm³ at 300 K, up to 10²¹ at 600 K and up to 10²¹ at 900 K, and the second set's often at heavier doping and lower temperature too. Those values hang on the overlap, and on giving electrons and holes the same relaxation time.", "The undoped values hang on the overlap, and the coefficient above all on the assumption that electrons and holes have the same relaxation time. At 300 K the two sets disagree even in its sign, so the bands alone don't settle it.", "The highest power factor is sought among the dopings of 10¹⁷ to 10²¹ per cm³ that give the coefficient the carriers' own sign, and leave the Fermi level within 0.5 eV of the overlap. At 900 K it is still rising at one of those limits. At 300, 600 and 900 K its coefficient is under 100 μV/K in size, so the carriers' own conduction of heat would leave a poor thermoelectric."]}, "run_times": {"this_property": ["r²SCAN single point, 2 runs (7 atoms): 5 s (100 k-points) and 9 s (675 k-points) on 4 vCPUs (AMD EPYC).", "r²SCAN single point with band energies (7 atoms, 338 k-points, bands at 160 k-points): 6 s on 16 vCPUs (AMD EPYC).", "r²SCAN+SOC single point with band energies, 10 runs (7 atoms, 432 k-points): from 10 s (bands at 8 k-points) to 31 s (bands at 133 k-points) on 16 vCPUs (Intel Xeon), summing to 3.2 min.", "Gaussian-process model of a hybrid's correction to the bands, 4 runs: 2 s each on 4 vCPUs (Intel Xeon), summing to 8 s.", "HSE06+SOC single point with band energies, 3 runs (7 atoms, 49 k-points, light settings): from 2.5 min (bands at 18 k-points) to 2.5 min (bands at 15 k-points) on 16 vCPUs (Intel Xeon), summing to 7.4 min.", "BoltzTraP2, band interpolation and Boltzmann transport (7 atoms, 4 bands, 727 irreducible k-points): 17 s on 4 vCPUs (Intel Xeon).", "BoltzTraP2, band interpolation and search for valleys (7 atoms, 4 bands, 727 irreducible k-points): 16 s on 4 vCPUs (Intel Xeon).", "Together these used 2.9 vCPU-hours."]}}